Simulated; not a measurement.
{"formula": "Sr3SeO6", "space_group": "R-3", "property": "band gap under pressure", "method": {"name": "r²SCAN, from cells of slightly less and more volume with the shape and atoms relaxed, at 0 K", "program": "dft", "known_error": "In our tests of r²SCAN on nine mostly stiff crystals without moments, the gap's dE/d ln V was on average 1.0 eV from the measured one and its dE/dP 7 meV per GPa, though a soft crystal's error per GPa can be many times that."}, "notes": ["The remaining notes are on the crystal's structure and ground state.", "The crystal lies 30 meV per atom above another structure of this formula, one built by analogy with a form of Sr₃WO₆, in space group Cc.", "The gap in r²SCAN is typically 20 to 30% too narrow, by our tests."], "values": {"gap_slope_with_pressure_meV_per_GPa": 76.8, "gap_slope_with_log_volume_eV": -8.89, "least_direct_gap_slope_with_log_volume_eV": -5.88, "hydrostatic_bulk_modulus_GPa": 116}, "structure": {"cell": {"a": 5.89, "c": 13.82}, "sites": [["Sr", "3a", 0, 0, 0], ["Sr", "6c", 0, 0, 0.2571], ["Se", "3b", 0, 0, 0.5], ["O", "18f", 0.0551, 0.4578, 0.2422]], "relaxed_in": "r²SCAN", "starting_structure": "a calculated one, made by putting other elements into a structure from the Materials Project or the Crystallography Open Database and relaxing it with the learned potential PET-OMat"}, "ground_state": {"method": "r²SCAN", "program": "dft", "energy_above_hull_meV_per_atom": 30, "band_gap_eV": 3.57, "magnetic_order": "none"}, "notes_on_the_results": {"notes": ["With 2% less and more volume (steps of 0.02 in ln V), and the shape and atoms relaxed, the pressure changes by +2.43 and −2.20 GPa, which is a bulk modulus of 116 GPa. Each 1% of volume changes a by 0.32% and c by 0.35%.", "The r²SCAN gap changes by +180 meV when squeezed and by −176 meV when stretched, so dE/d ln V is −8.89 eV and dE/dP is 76.8 meV per GPa.", "The least direct gap changes by +116 meV when squeezed and by −119 meV when stretched, so its dE/d ln V is −5.88 eV and its dE/dP is 50.8 meV per GPa."]}, "run_times": {"this_property": ["r²SCAN relaxation in a fixed cell, 5 runs (10 atoms, 7×7×7 k-mesh): from 4 s (1 step) to 12 s (4 steps) on 16 vCPUs, summing to 42 s.", "r²SCAN single point with band energies, 3 runs (10 atoms, 4×4×4 k-mesh, bands at 44 k-points): 14 to 15 s each on 4 vCPUs (Intel Xeon), summing to 44 s.", "Together these used 14 vCPU-minutes."]}}